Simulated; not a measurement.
{"formula": "V2MnIr2CuGa2", "space_group": "P-4m2", "property": "magnetic moments under pressure", "method": {"name": "r²SCAN, from cells of slightly less and more volume with the shape and atoms relaxed, at 0 K", "program": "dft", "known_error": "In our tests of r²SCAN on three strongly magnetic metals, the net moment's fall with pressure was within 12% of the measured one in two of them, but three times too small in YFe₂, and in 29 crystals whose d ln m/d ln V was 1 or more, another meta-GGA found no magnetic order in half, and typically differed by a factor of two in the rest."}, "notes": ["The values leave out spin–orbit coupling.", "The remaining notes are on the crystal's structure and ground state.", "r²SCAN can give a metal moments that are too large, or that the real one lacks, and can choose the wrong order."], "values": {"log_moment_slope_with_log_volume": 1.13, "hydrostatic_bulk_modulus_GPa": 201}, "structure": {"cell": {"a": 4.251, "c": 5.963}, "sites": [["V", "2g", 0, 0.5, 0.2464], ["Mn", "1a", 0, 0, 0], ["Ir", "1b", 0.5, 0.5, 0], ["Ir", "1d", 0, 0, 0.5], ["Cu", "1c", 0.5, 0.5, 0.5], ["Ga", "2g", 0, 0.5, 0.7437]], "relaxed_in": "r²SCAN", "starting_structure": "a calculated one from the Open Quantum Materials Database"}, "ground_state": {"method": "r²SCAN", "program": "dft", "energy_above_hull_meV_per_atom": 74, "magnetic_order": "antiferromagnetic"}, "notes_on_the_results": {"notes": ["With 2% less and more volume (steps of 0.02 in ln V), and the shape and atoms relaxed, in the same magnetic order, the pressure changes by +4.20 and −3.85 GPa, which is a bulk modulus of 201 GPa. Each 1% of volume changes a by 0.30% and c by 0.39%.", "The integral of the spin density's size, which is 0.55 μB per atom, changes by −2.36% when squeezed and by +2.17% when stretched, so d ln m/d ln V is 1.13."]}, "run_times": {"this_property": ["r²SCAN relaxation in a fixed cell, 7 runs (16 atoms, 384 k-points, spin-polarised): from 52 s (1 step) to 1.9 min (3 steps) on 16 vCPUs (Intel Xeon), summing to 9.6 min."]}}